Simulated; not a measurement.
{"subject": "Diffusion of one Cu adatom on two layers of pseudomorphic Cu on Ir(111)", "series": ["Adatoms on two layers of pseudomorphic Cu on Ir(111), in which the adatom changes", "Cu adatoms on Ir(111), with a pseudomorphic cap beneath them, in which the cap changes"], "substrate": "The cell has Cu₃₂Ir₄₈ and one adatom, in 10.84 × 10.84 Å at 60°, and is 24.4 Å high. It was cut from the fcc crystal (a = 3.834 Å in r²SCAN+rVV10), with close-packed rows along x, and its lowest 32 atoms are held. The added element's arrangement is a chosen model, begun on the sites that continue the metal's own stacking, and wasn't compared with others, such as mixed, clustered or misfitted ones. The clean slab was relaxed in each semilocal method, also from one random shake, which found nothing lower by over 0.02 eV. No other reconstruction was tried, whatever the real face does.", "method": {"r²SCAN+rVV10": "Plane-wave PAW in the DFT code, with a cutoff of 570 eV (the middle of a smooth one), 3 × 3 k-points centred on Γ, Gaussian smearing of 0.15 eV extrapolated to zero, and a dipole correction. Sites and saddles were run without spin, unless a test of each found a lower magnetic state. Each site and saddle is converged to 0.03 eV/Å on DFT's own forces, and each saddle's DFT curvature along its path is negative or nearly zero, unless a doubt says otherwise. Forces had an SCF tolerance of 1e-6 eV an atom, which is looser than the default. Each energy had the default, and the program's search for lower electronic states.", "PBEsol": "Converged in the same way at its own lattice constant (-0.1%), with a cutoff of 420 eV. Its points began at r²SCAN+rVV10's, and it had no search of its own for other sites or paths.", "RPBE": "Converged in the same way at its own lattice constant (+1.4%), with a cutoff of 420 eV. Its points began at r²SCAN+rVV10's, and it had no search of its own for other sites or paths.", "search": "The learned potential PET-MAD-S v1.6.0, corrected to this case's 15 r²SCAN+rVV10 points, proposed the structures. From 6 unlike places it found 2 sites and traced 1 path between sites, and 4 exchanges with one surface atom, of which DFT followed the lowest if it came within about 0.6 eV of the hops. Every energy here is DFT's, but which sites a saddle joins, and the stability of each point in other directions, rest on that corrected potential.", "left_out": "The energies have no zero-point or thermal part, and no spin–orbit coupling. The cell is neutral, and the surface has no defects but those named."}, "known_errors": ["No measurement on a strained, capped, alloyed or partly covered metal was compared. Against 87 measured barriers on flat faces, mostly of metals, r²SCAN+rVV10's median error is 26% (0.08 eV), more often too high than too low, which misses our mark of 20%. Between cases that share an adatom or a substrate and differ by over 0.1 eV, it has the right order in 169 of 186 pairs, with a mean error of 47% of the mean difference. The measurements have errors too, and those of different laboratories sometimes differ severalfold. On the 67 that all three have, the median errors are 25% in r²SCAN+rVV10, 26% in PBEsol and 19% in RPBE.", "Against 26 measured adsorption energies of metal atoms, nearly all on metals, r²SCAN+rVV10's median error is 26% (0.53 eV; always guessing the measured median gives 15%), and it binds too strongly in 21. That misses our mark of 10%.", "A harder search from other starts, begun on another potential, was made for 24 random cases of this sort. It changed none of 31 barriers by over 0.03 eV, and 2 more had a value in only one of the searches. Rearranged structures are only met by chance, and it met one over 0.1 eV below the usual search's lowest in 1 of those cases. In one its lowest site was 1.6 eV (20%) higher.", "In 15 random cases on flat metals, two more layers with a finer k-mesh and more vacuum changed barriers by a mean of 0.01 eV (2% of their mean size) and at most 0.03 eV, and adsorption energies by a mean of 0.04 eV (1% or less of their mean size) and at most 0.14 eV. In 1 case the larger cell gave no barrier. In one more the two cells' lowest sites were unlike structures, 2.8 eV apart.", "In 11 random cases on flat metals, a wider cell changed barriers by a mean of 0.01 eV (3% of their mean size) and at most 0.07 eV, and adsorption energies by a mean of 0.04 eV (1% of their mean size) and at most 0.11 eV. In one more the two cells' lowest sites were unlike structures, 1.1 eV apart."], "meanings": "An adsorption energy is from the clean slab and the free atom, and is negative where the atom binds. A barrier for hopping is the highest saddle on the lowest route that was found from the adatom's lowest site to a copy of it, less that site's energy. A structure counts as rearranged, and not as a site, if an atom of the slab has left its place, or if the adatom lies over 2 Å below where it would touch the slab from above (by covalent radii). In an exchange the adatom takes a surface atom's place, and that atom becomes the adatom. Its barrier also counts from the lowest site.", "doubts": ["Some of these results are doubtful; see the notes after them."], "energies_eV": {"barrier for hopping, in the easiest direction": {"r²SCAN+rVV10": 0.044, "PBEsol": 0.046, "RPBE": 0.058}, "barrier for exchange with a surface atom": {"r²SCAN+rVV10": 0.409, "PBEsol": 0.426, "RPBE": 0.786}, "adsorption energy": {"r²SCAN+rVV10": -3.176, "PBEsol": -3.126, "RPBE": -2.326}}, "agreement_between_methods": ["The barrier for hopping spans 0.014 eV among these 3 methods, or 28% of their mean size.", "The adsorption energy spans 0.850 eV among these 3 methods, or 30% of their mean size.", "Of the easiest hop and exchange, the easiest hop is lower in r²SCAN+rVV10, PBEsol and RPBE.", "They agree on the sign of each energy that more than one of them gives."], "rates_per_second": {"about": "At 25, 100, 250 and 400 °C, for crossing one copy of that saddle from the site that its barrier counts from, by transition-state theory with no tunnelling or recrossing. Every method takes r²SCAN+rVV10's prefactors, which treat the adatom alone, on a held slab, as a quantum harmonic oscillator. The prefactors haven't been checked against measurements, and an error of 0.1 eV in a barrier changes a rate 49-fold at 25 °C and 5.6-fold at 400 °C.", "hopping, in the easiest direction": {"prefactor": "2.3e12, 2.3e12, 2.3e12, 2.3e12 (from vibrations of 3.1, 3.1 and 5.3 THz at the site, and 4.3 and 5.2 THz across the saddle)", "note": "The barrier is under 3 kT from 25 °C in r²SCAN+rVV10, PBEsol and RPBE. The motion is then no longer by separate hops, and the rate is only a scale.", "r²SCAN+rVV10": "4.1e11, 5.7e11, 8.5e11, 1.1e12", "PBEsol": "3.8e11, 5.4e11, 8.1e11, 1.0e12", "RPBE": "2.4e11, 3.7e11, 6.2e11, 8.3e11", "fastest_over_slowest": "1.7, 1.5, 1.4, 1.3"}, "exchange with a surface atom": {"prefactor": "2.3e12, 2.3e12, 2.3e12, 2.3e12 (assumed to be that for hopping in the easiest direction, so these rates may be tenfold off or more)", "r²SCAN+rVV10": "2.8e5, 6.7e6, 2.6e8, 2.0e9", "PBEsol": "1.4e5, 4.0e6, 1.8e8, 1.5e9", "RPBE": "1.2e-1, 5.5e1, 6.0e4, 2.9e6", "fastest_over_slowest": "2.4e6, 1.2e5, 4.3e3, 6.6e2"}}, "routes_in_r²SCAN+rVV10": {"barrier for hopping, in the easiest direction": "Routes of this height span the whole plane. On the corrected potential one of them has 2 moves, of 1.6 and 1.6 Å, and advances by (2.7, 0.0) Å.", "barrier for exchange with a surface atom": "On the corrected potential the Cu atom that is pushed out ends 3.1 Å from where the adatom was."}, "sites_and_saddles_in_r²SCAN+rVV10": {"lowest site": {"place": "an fcc hollow (above no atom of the second layer)", "nearest_neighbours_A": "3 Cu at 2.35", "height_over_the_clean_slab's_outermost_atom_A": 1.71, "most_displaced_atom_of_the_slab": "Cu, by 0.07 Å", "adatom's_Bader_charge_e": -0.05, "adatom's_Hirshfeld_moment_muB": 0.0, "change_in_the_work_function_eV": -0.15, "atoms_around_the_adatom_A": "Cu 0.00 0.00 0.00; Cu 1.41 -0.82 -1.69; Cu -1.41 -0.81 -1.69; Cu 0.00 1.63 -1.69; Cu 2.68 1.55 -1.68; Cu 0.00 -3.09 -1.68; Cu -2.68 1.55 -1.68; Cu 1.34 0.78 -3.61; Cu 0.00 -1.56 -3.61; Cu -1.35 0.78 -3.61"}, "saddle of the hop": {"energy_over_the_lowest_site_eV": 0.044, "place": "0.2 Å from a bridge", "nearest_neighbours_A": "2 Cu at 2.30, 1 Cu at 2.53", "height_over_the_clean_slab's_outermost_atom_A": 1.63, "most_displaced_atom_of_the_slab": "Cu, by 0.22 Å", "adatom's_Bader_charge_e": -0.05, "adatom's_Hirshfeld_moment_muB": 0.0, "change_in_the_work_function_eV": -0.12, "adatom's_rough_share_of_the_motion_along_the_path": 0.88, "atoms_around_the_adatom_A": "Cu 0.00 0.00 0.00; Cu -1.57 0.25 -1.66; Cu 1.57 0.25 -1.66; Cu 0.00 -1.99 -1.55; Cu 0.00 2.38 -1.56; Cu 0.00 -0.51 -3.52; Cu -2.73 -2.12 -1.62; Cu 2.73 -2.12 -1.62; Cu -2.73 2.59 -1.63; Cu 2.73 2.59 -1.63; Cu -1.37 1.80 -3.54; Cu 1.37 1.80 -3.54"}, "saddle of the exchange": {"energy_over_the_lowest_site_eV": 0.409, "nearest_neighbours_A": "1 Cu at 2.20, 1 Cu at 2.29, 2 Cu at 2.38, 2 Cu at 2.63", "height_over_the_clean_slab's_outermost_atom_A": 0.02, "most_displaced_atom_of_the_slab": "Cu, by 1.68 Å, with its neighbours 1 Cu at 2.20, 2 Cu at 2.21 Å", "adatom's_Bader_charge_e": -0.1, "adatom's_Hirshfeld_moment_muB": 0.0, "change_in_the_work_function_eV": 0.11, "adatom's_rough_share_of_the_motion_along_the_path": 0.06, "atoms_around_the_adatom_A": "Cu 0.00 0.00 0.00; Cu 0.00 -2.12 0.61; Cu 0.00 1.14 -1.98; Cu 1.44 1.89 -0.02; Cu -1.44 1.89 -0.02; Cu -1.30 -1.37 -1.83; Cu 1.31 -1.37 -1.83; Cu -2.66 -0.59 0.03; Cu 2.67 -0.59 0.03; Cu -2.70 0.98 -1.91; Cu 2.71 0.98 -1.91; Cu -1.83 -3.19 0.00; Cu 1.84 -3.18 0.00; Cu 0.00 -3.64 -1.83; Cu -1.34 3.36 -1.96; Cu 1.34 3.36 -1.96; Cu 0.00 4.13 -0.03"}, "other site 1": {"energy_over_the_lowest_site_eV": 0.019, "place": "an hcp hollow (above an atom of the second layer)", "nearest_neighbours_A": "3 Cu at 2.35", "height_over_the_clean_slab's_outermost_atom_A": 1.7, "most_displaced_atom_of_the_slab": "Cu, by 0.08 Å", "adatom's_Bader_charge_e": -0.05, "adatom's_Hirshfeld_moment_muB": 0.0, "change_in_the_work_function_eV": -0.14, "atoms_around_the_adatom_A": "Cu 0.00 0.00 0.00; Cu 1.42 0.81 -1.69; Cu -1.43 0.81 -1.69; Cu -0.01 -1.64 -1.68; Cu -0.01 3.09 -1.68; Cu 2.68 -1.56 -1.68; Cu -2.70 -1.56 -1.68; Cu 0.00 -0.01 -3.60"}}, "clean_surface": {"work_function_eV": {"r²SCAN+rVV10": 4.56, "PBEsol": 4.6, "RPBE": 4.32}, "top_layer's_d_band_centre_from_the_Fermi_level_eV": {"r²SCAN+rVV10": {"Cu": -2.38}}}, "free_atom": {"moment_muB": {"r²SCAN+rVV10": 1.0, "PBEsol": 1.0, "RPBE": 1.0}}, "notes_on_the_results": {"doubts": ["For the saddle of the exchange, the program warned in r²SCAN+rVV10 that it couldn't rule out a lower magnetic state."]}, "run_times": ["r²SCAN+rVV10 relaxation of a bulk metal in the DFT code (1 atoms): 12 s on 8 vCPUs (AMD EPYC).", "r²SCAN+rVV10 relaxation of a clean slab (80 atoms): 1,853 s on 16 vCPUs (AMD EPYC).", "search for sites and paths on the learned potential PET-MAD-S v1.6.0 (81 atoms): 191 s on 8 vCPUs (Intel Xeon).", "r²SCAN+rVV10 single points that steer the search in the DFT code, 3 runs (81 atoms): 122 to 440 s each on 16 vCPUs (Intel Xeon, Intel Xeon 6975P-C).", "search for sites and paths on the learned potential PET-MAD-S v1.6.0, corrected to the DFT points so far, 2 runs (81 atoms): 324 to 397 s each on 8 vCPUs (AMD EPYC, Intel Xeon).", "r²SCAN+rVV10 points that settle a minimum, and its search for lower states, in the DFT code, 2 runs (81 atoms): 1,646 to 4,234 s each on 16 vCPUs (AMD EPYC, Intel Xeon).", "r²SCAN+rVV10 points that settle a saddle, and its search for lower states, in the DFT code, 2 runs (81 atoms): 4,187 to 4,692 s each on 16 vCPUs (Intel Xeon, Intel Xeon Platinum 8375C).", "r²SCAN+rVV10 single point of a clean slab, with the search for lower states, in the DFT code (80 atoms): 2,869 s on 16 vCPUs (Intel Xeon).", "r²SCAN+rVV10 states of a free atom in the DFT code (1 atoms): 40 s on 8 vCPUs (AMD EPYC).", "r²SCAN+rVV10 single points for the adatom's vibrations in the DFT code, 2 runs (81 atoms): 353 to 457 s each on 16 vCPUs (AMD EPYC, Intel Xeon).", "PBEsol relaxation of a bulk metal in the DFT code (1 atoms): 8 s on 8 vCPUs (AMD EPYC).", "PBEsol relaxation of a clean slab, 2 runs (80 atoms): 22 to 283 s each on 16 vCPUs (AMD EPYC).", "PBEsol single point of a clean slab, with the search for lower states, in the DFT code (80 atoms): 527 s on 16 vCPUs (AMD EPYC).", "PBEsol states of a free atom in the DFT code (1 atoms): 11 s on 8 vCPUs (AMD EPYC).", "PBEsol points that settle a minimum, and its search for lower states, in the DFT code, 2 runs (81 atoms): 308 to 354 s each on 16 vCPUs (AMD EPYC, Intel Xeon).", "PBEsol points that settle a saddle, and its search for lower states, in the DFT code, 2 runs (81 atoms): 290 to 390 s each on 16 vCPUs (AMD EPYC).", "RPBE relaxation of a bulk metal in the DFT code (1 atoms): 9 s on 8 vCPUs (AMD EPYC).", "RPBE relaxation of a clean slab, 2 runs (80 atoms): 37 to 296 s each on 16 vCPUs (AMD EPYC).", "RPBE single point of a clean slab, with the search for lower states, in the DFT code (80 atoms): 621 s on 16 vCPUs (Intel Xeon).", "RPBE states of a free atom in the DFT code (1 atoms): 11 s on 8 vCPUs (AMD EPYC).", "RPBE points that settle a minimum, and its search for lower states, in the DFT code, 2 runs (81 atoms): 695 to 953 s each on 16 vCPUs (Intel Xeon).", "RPBE points that settle a saddle, and its search for lower states, in the DFT code, 2 runs (81 atoms): 389 to 438 s each on 16 vCPUs (AMD EPYC)."]}